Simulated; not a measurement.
{"formula": "Ba2CaNbO6", "space_group": "Fm-3m", "property": "magnetic ground state among collinear orders", "method": {"name": "r²SCAN", "program": "dft", "known_error": "On oxides and halides that come out as metals without a U in our tests, it told rightly whether a magnet has a net moment or is an antiferromagnet in 25 of 44, and gave moments to 32 of 38 that have no magnetic order. Its competing phases and elements may have used any of our builds. Put on one zero, their energies agreed within 0.13 meV per atom in nine of ten, but about one magnetic run in fifty ended in another state."}, "notes": ["The moments are spins alone, and a site's is that within a sphere whose radius is about 0.4 of its atom's shortest bond.", "r²SCAN can give a metal moments that are too large, or that the real one lacks, and can choose the wrong order."], "caution": "Some of these results are doubtful; see the notes after them.", "structure": {"cell": {"a": 8.511}, "sites": [["Ba", "8c", 0.25, 0.25, 0.25], ["Ca", "4a", 0, 0, 0], ["Nb", "4b", 0.5, 0.5, 0.5], ["O", "24e", 0.267, 0, 0]], "relaxed_in": "r²SCAN", "starting_structure": "a calculated one from the Materials Project"}, "values": {"magnetic_order": "ferromagnetic", "kind_of_order_is_decided_in_this_method": true, "net_moment_μB_per_formula_unit": 1.0, "magnetisation_T": 0.076, "site_moments_μB": {"Nb": -0.04, "O": 0.17}, "spin_polarisation_at_fermi_level_percent": -100, "whole_band_gap_of_the_insulating_spin_eV": 4.32, "list_of_orders": [{"order": "parallel spins", "energy_meV_per_magnetic_atom": 0}, {"order": "no moments", "energy_meV_per_magnetic_atom": 9.4}]}, "ground_state": {"method": "r²SCAN", "program": "dft", "energy_above_hull_meV_per_atom": 90}, "notes_on_the_results": {"notes": ["By their coarse meshes of k-points, the list's energies can be several meV off.", "The polarisation is averaged over about 0.1 eV, and is negative since it favours the minority spin.", "This is the lowest state found from nine collinear starts. The list's distances and energies, per O, are from rougher runs with fewer k-points, on the structure relaxed from parallel spins. With the full k-points, and relaxed only where that promised a gain, the best other state lies 9.3 meV per O higher.", "It is a half-metal, with its gap in the majority spin. The crystal's carriers and moments are those of holes in its anions' p bands. A functional without exact exchange spreads such holes too far, and so can a hybrid on the same symmetric structure. A real crystal would probably trap them, on single anions or in bonds between two, and not be a magnetic metal."]}}